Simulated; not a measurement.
{"formula": "NpRuSbH2", "space_group": "Cmcm", "property": "magnetic ground state among collinear orders", "method": {"name": "r²SCAN", "program": "dft", "known_error": "On compounds of Ce, Yb and the actinides in our tests, it told rightly whether a magnet has a net moment or is an antiferromagnet in 29 of 41, and gave moments to 30 of 43 that have no magnetic order."}, "notes": ["The moments are spins alone, and a site's is that within a sphere whose radius is about 0.4 of its atom's shortest bond.", "The values with spin–orbit coupling rest on a further run, with no atom moved and the spins started along c. All the others leave it out. A small change in an actinide's spin doesn't show that the coupling matters little.", "The polarisation is averaged over about 0.1 eV.", "A partly filled 5f shell has several states in r²SCAN, and a calculation can end in one that is up to 0.1 eV per atom above the lowest, with another gap and another ranking of the magnetic orders. In our tests, r²SCAN's volumes for metals with moments on uranium, plutonium or americium ran from 6% too small to 15% too large.", "The moments on neptunium are the spins alone, without the orbital moment, which opposes the spin and is usually as large or larger. The real moments on neptunium, and their order, may be quite different, and in many such metals they vanish.", "DFT can miss strong correlation in the 5f bands of neptunium, so the real states at the Fermi level may be quite different.", "r²SCAN can give a metal moments that are too large, or that the real one lacks, and can choose the wrong order."], "caution": "Some of these results are doubtful; see the notes after them.", "structure": {"cell": {"a": 4.195, "b": 10.949, "c": 6.095}, "sites": [["Np", "4c", 0, 0.2934, 0.25], ["Ru", "4a", 0, 0, 0], ["Sb", "4c", 0, 0.5781, 0.25], ["H", "8f", 0, 0.1555, 0.5626]], "relaxed_in": "r²SCAN", "starting_structure": "a calculated one from the Alexandria database"}, "values": {"magnetic_order": "ferromagnetic", "kind_of_order_is_decided_in_this_method": false, "net_moment_μB_per_formula_unit": 4.23, "magnetisation_T": 0.7, "site_moments_μB": {"Np": 3.39, "Ru": 0.1, "Sb": -0.05}, "spin_polarisation_at_fermi_level_percent": 35, "with_spin_orbit": {"sizes_of_spin_moments_μB": {"Np": 3.23}, "net_spin_moment_μB_per_formula_unit": 4.07}, "without_it_on_the_same_k_points": {"sizes_of_spin_moments_μB": {"Np": 3.39}, "net_spin_moment_μB_per_formula_unit": 4.23}, "list_of_orders_from_another_structure_or_filling": [{"order": "spins opposed in half of the Np–Np pairs at 3.82 Å, all at 4.17 Å and half at 5.43 Å", "energy_meV_per_magnetic_atom": -71}, {"order": "parallel spins", "energy_meV_per_magnetic_atom": 0}, {"order": "spins opposed in half of the Np–Np pairs at 3.82 Å, all at 4.17 Å and all at 5.43 Å", "energy_meV_per_magnetic_atom": 0.7}, {"order": "spins opposed in half of the Np–Np pairs at 3.82 Å, all at 4.17 Å and none at 5.43 Å", "energy_meV_per_magnetic_atom": 22}, {"order": "spins opposed in all of the Np–Np pairs at 3.82 Å, none at 4.17 Å and none at 5.43 Å", "energy_meV_per_magnetic_atom": 40}]}, "ground_state": {"method": "r²SCAN", "program": "dft", "energy_above_hull_meV_per_atom": 12}, "notes_on_the_results": {"notes": ["By their coarse meshes of k-points, the list's energies can be several meV off.", "The magnetic order is undecided, since an order that lay near or below parallel spins in rougher runs has no final run on this structure. The values are for the lowest that has one.", "This is the lowest state found from nine collinear starts. The list's distances and energies, per Np, are from rougher runs with fewer k-points, on the structure to which parallel spins first relaxed. With the two compared states relaxed and with the full k-points, the best other state lies 30 meV per Np higher. The list leaves out further states, from +24 up.", "Parallel spins gain 104 meV per Np by a distortion that changes the crystal's symmetry, to which an opposed order led. Much of that gain may come from another filling of the f orbitals, and not from the atoms' moves.", "A distortion to a lower symmetry strains the crystal by up to 0.2%, which is averaged out in the structure that is given.", "Another order, which lay 0.7 meV per Np above parallel spins in the rougher runs, has no final run on this state's structure. So their lead may be smaller.", "The list is from before parallel spins gained 104 meV per Np, so its differences hold much of that gain, and aren't couplings of the spins."]}}